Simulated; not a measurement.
{"formula": "PdSe", "space_group": "P4_2/mbc", "property": "self-trapping of a carrier as a small polaron", "of": {"carrier": "hole"}, "method": {"name": "r²SCAN supercell at one k-point, searched from several distortions in PBEsol, with the carrier's self-interaction avoided by taking its energy from an orbital of the distorted, neutral cell and its forces from a run with a twentieth of it", "program": "VASP 6.6.1, with our DFT code for the permittivities", "known_error": "In 34 cases in oxides and halides, of which only three were free holes, it agreed with measurement on whether a carrier traps itself."}, "notes": ["Only a few of the crystal's bonds and sites were distorted, so a trap elsewhere isn't ruled out."], "caution": "Some of these results are doubtful; see the notes after them.", "structure": {"cell": {"a": 11.688, "c": 7.057}, "sites": [["Pd", "8g", 0.1128, 0.6128, 0.25], ["Pd", "8h", 0.0448, 0.1303, 0], ["Pd", "8h", 0.2314, 0.3578, 0], ["Se", "8g", 0.4036, 0.9036, 0.25], ["Se", "16i", 0.1103, 0.823, 0.2245]], "relaxed_in": "r²SCAN", "starting_structure": "a measured one from the Crystallography Open Database"}, "values": {"trapping_energy_eV": 0.0}, "ground_state": {"method": "r²SCAN", "program": "our DFT code", "energy_above_hull_meV_per_atom": 0, "magnetic_order": "none"}, "notes_on_the_results": {"notes": ["The supercell has 96 atoms, and its images lie 13.7 Å apart. In that cell, at one mean-value k-point, away from Γ, VASP relaxed seven starting distortions with PBEsol, in which none bound the hole, and then the likeliest of them with r²SCAN. In r²SCAN, at that k-point, the undistorted cell's highest filled orbital is 56% on Pd and 44% on Se, counting only what lies within spheres about the atoms.", "No self-trapped hole was found. From the likeliest starting structure it spread too far to count as localised in both functionals, even when the forces that it exerts on the atoms were artificially increased. So the trapping energy is given as 0. A large polaron, wider than the cell, isn't ruled out.", "A starting distortion around a single atom was calculated for Pd and Se. A lower state may have been missed, since the starting structures covered two of the three sites of Pd. Much of the valence-band top lies on Pd.", "Another form of this crystal is 1 meV per atom lower, so this one may be unstable to a distortion that this supercell can't hold.", "The remaining notes are on the crystal's structure and ground state.", "In r²SCAN, a gap as narrow as this crystal's is often half the real one, or less."]}, "run_times": {"this_property": ["Our DFT code, r²SCAN single point (48 atoms, 12 k-points): 3.4 min on 4 vCPUs (AMD EPYC 7R43).", "Our DFT code, r²SCAN DFPT permittivity and Born charges with their ground state (48 atoms, 8 k-points): 33 min on 16 vCPUs (AMD EPYC).", "Our DFT code, r²SCAN DFPT Γ-point phonons with their ground state (48 atoms, 8 k-points): 13 min on one H100 GPU."]}}